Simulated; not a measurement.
{"formula": "Sc3TiCu2", "space_group": "P4mm", "property": "optical response and colour of a metal", "method": {"name": "r²SCAN", "program": "dft", "known_error": "In our tests on 21 metals, its reflectance near 633 nm missed the measured one by 4 percentage points in the median, but by 19 to 28 in copper, TiN and AuAl₂, and in an earlier test by 38 in VN."}, "notes": ["The spectrum is that of independent particles, without local fields or spin–orbit coupling. The free electrons' damping isn't calculated, but taken as 0.1 eV. The transitions between bands are smeared by 0.1 eV, and their lifetimes, which would smooth peaks and dips, are left out.", "A reflectance is a flat surface's at normal incidence, and the colour is that of its mirror reflection in daylight. They and ε are means over polarisations. The film is free-standing and has that mean ε, and the sunlight is AM1.5G. The sphere is far smaller than the wavelength, and a value for a range is a mean over photon energy. The dip is the lowest clear local minimum from 390 to 750 nm, and its place is only rough.", "r²SCAN puts the filled d bands of Cu too high, so any transitions from them begin too low, in a true metal by some tenths of an eV. These are the figures of the magnetic order that is given, and can change much with that order. The plasma energy and colour can be far off if the moments are false.", "The lowest plasmon is taken as the first energy at which ε₁ rises through zero with an ε₂ under 2, or under 5 if that zero is sharp. The strongest peak of energy loss can lie far higher. Over 8 eV ε₁ often grazes zero, so the plasmon can be many eV wide, and another zero could have counted. Its energy hasn't been tested against measurement.", "The remaining notes are on the crystal's structure and ground state.", "r²SCAN can give a metal moments that are too large, or that the real one lacks, and can choose the wrong order."], "structure": {"cell": {"a": 3.168, "c": 11.174}, "sites": [["Sc", "1a", 0, 0, 0], ["Sc", "1a", 0, 0, 0.296], ["Sc", "1b", 0.5, 0.5, 0.5287], ["Ti", "1b", 0.5, 0.5, 0.8068], ["Cu", "1a", 0, 0, 0.6851], ["Cu", "1b", 0.5, 0.5, 0.146]], "relaxed_in": "r²SCAN", "starting_structure": "a calculated one from the Open Quantum Materials Database"}, "values": {"unscreened_plasma_energy_of_free_electrons_eV": 3.16, "least_unscreened_plasma_energy_over_polarisations_eV": 1.65, "polarisation_of_plasmon_and_onset": "across c", "lowest_plasmon_eV": 13.31, "interband_onset_eV": null, "reflectance_percent": {"450 nm": 42, "550 nm": 49, "633 nm": 56, "650 nm": 57}, "permittivity_at_633_nm": {"ε1": -4.6, "ε2": 15}, "dip_in_reflectance": {"wavelength_nm": 390, "reflectance_percent": 35}, "interband_ε2": {"0.5 eV": 53, "0.75 eV": 52, "1 eV": 37, "1.25 eV": 23, "1.5 eV": 19, "2 eV": 14, "3 eV": 7.8, "5 eV": 6.6}, "plasmonic_quality_−ε1/ε2_at_633_nm": 0.32, "colour_CIELAB": {"L*": 76, "a*": 3, "b*": 8, "C*": 9}, "sunlight_absorbed_by_an_opaque_piece_percent": 44, "daylight_through_a_10_nm_film_percent": 36, "width_of_hyperbolic_range_eV": 0.0, "absorption_of_a_small_sphere_in_water_um2_per_um3": {"400 to 700 nm": 24, "700 to 1350 nm": 6.2}, "mean_interband_ε2_from_800_to_2500_nm": 36}, "ground_state": {"method": "r²SCAN", "program": "dft", "energy_above_hull_meV_per_atom": 104, "magnetic_order": "ferromagnetic"}, "notes_on_the_results": {"notes": ["The free electrons' plasma energy is 3.16 eV (3.7 across c and 1.6 along c). The plasmon is given for light polarised across c, where the crystal conducts best. That polarisation's ε₁ first rises through zero at 2.90 eV, but with an ε₂ of 8.1 that is too damped to count as a plasmon. The lowest zero that is sharp, or has little loss, is the plasmon at 13.31 eV. By axis, the lowest plasmons are: none under 8 eV (a zero at 2.90 eV is too damped) across c and 7.03 eV (a zero at 2.52 eV is too damped) along c.", "Up to 8 eV, the mean ε₂ of the transitions between bands has a local peak of 6.5 at 7.4 eV. For light polarised across c, the ε₂ of the transitions between bands is already over 1 at 0.3 eV, the lowest energy that is looked at, so no onset is given. A clear window, in which it stays under 1 just above the plasmon, is looked for only where the plasmon lies under 5 eV.", "The absorption of a small sphere of it in water has no strong, clear peak between 0.5 and 5 eV, but rises to 72 μm² per μm³ by 5 eV. The sphere's plasmon needs ε₁ near −3.5 and a small ε₂.", "From 4.01 eV to 4.64 eV, ε₁ is negative for one polarisation and positive for another, and that is the widest of several such stretches. But to count as hyperbolic it has to be larger in size than ε₂ in both, and no such range is 0.05 eV wide. Within that stretch it comes nearest at 4.20 eV, where ε is −1.0 + 9.0i across c and 1.2 + 8.0i along c."]}, "run_times": {"this_property": ["r²SCAN single point with independent-particle optics (6 atoms, 968 k-points, 484-point k-mesh for the optics, 98 bands, k·p interpolation between the k-points, spin-polarised): 3.0 min on 4 vCPUs (Intel Xeon)."]}}